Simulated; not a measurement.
{"formula": "Zr3Fe2Pd", "space_group": "P4/mmm", "property": "altermagnetism and spin splitting", "method": {"name": "r²SCAN", "program": "dft", "known_error": "Its classing of a given order agreed with a second analysis for all 137 antiferromagnets in our tests, so it is as sure as the calculated order and structure."}, "notes": ["The remaining notes are on the crystal's structure and ground state.", "r²SCAN puts the magnetic metals Cr, Fe and Co too low in energy beside many of their compounds, so one that has been made can seem unstable, most of all where that element is among its competing phases.", "r²SCAN can give a metal moments that are too large, or that the real one lacks, and can choose the wrong order."], "values": {"is_altermagnet": false, "largest_spin_moment_within_a_sphere_μB": 1.9}, "structure": {"cell": {"a": 3.238, "c": 9.882}, "sites": [["Zr", "1a", 0, 0, 0], ["Zr", "2g", 0, 0, 0.3199], ["Fe", "2h", 0.5, 0.5, 0.1684], ["Pd", "1d", 0.5, 0.5, 0.5]], "relaxed_in": "r²SCAN", "starting_structure": "a calculated one from the Alexandria database"}, "ground_state": {"method": "r²SCAN", "program": "dft", "energy_above_hull_meV_per_atom": 86, "magnetic_order": "antiferromagnetic"}, "notes_on_the_results": {"notes": ["In the calculated order, spins are parallel out to 6.48 Å, and opposed in all of the Fe–Fe pairs at 6.55 Å and in none at 7.24 Å. The real crystal's pattern can be another.", "It isn't an altermagnet, since a translation takes one spin's atoms to the other's, which makes the two spins' bands the same at every k-point. None of the orders that were searched is one."]}}